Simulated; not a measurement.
{"formula": "K3PO4", "space_group": "Pnma", "property": "large polarons", "method": {"name": "r²SCAN, by Fröhlich's model and Feynman's solution of it, from the band masses, the Born charges and the vibrations at Γ", "program": "dft", "known_error": "In our tests on six simple semiconductors and halides, the electrons' coupling lay within 20% of the value that follows from measurements in five (listed by Devreese, arXiv:cond-mat/0004497) and was half of it in CuCl (whose measured phonon we took from memory), and holes, edges of d or f bands and compounds of Pb, Bi or Po weren't tested."}, "notes": ["Masses are in electron masses, at the polar phonons' energy from each band edge, and α is the Fröhlich coupling. The model leaves out short-range forces, which can trap a carrier whatever its α.", "Here k is in the reciprocal vectors of the cell that is given.", "The remaining notes are on the crystal's structure and ground state.", "The gap in r²SCAN is typically 20 to 30% too narrow, by our tests."], "values": {"electron_frohlich_coupling": 3.85, "electron_polaron_binding_meV": 170, "electron_polaron_mass_m_e": 1.4, "hole_frohlich_coupling": null, "hole_polaron_binding_meV": null, "hole_polaron_mass_m_e": null, "mean_longitudinal_polar_phonon_meV": 42}, "structure": {"cell": {"a": 11.17, "b": 8.066, "c": 5.95}, "sites": [["K", "4c", 0.0686, 0.25, 0.1349], ["K", "8d", 0.1438, 0.0079, 0.6955], ["P", "4c", 0.385, 0.25, 0.7837], ["O", "4c", 0.2675, 0.25, 0.9227], ["O", "4c", 0.4922, 0.25, 0.9506], ["O", "8d", 0.1096, 0.5922, 0.1359]], "relaxed_in": "r²SCAN", "starting_structure": "a calculated one from the Materials Project"}, "ground_state": {"method": "r²SCAN", "program": "dft", "energy_above_hull_meV_per_atom": 0, "magnetic_order": "none"}, "notes_on_the_results": {"notes": ["ε∞ is 2.32 and ε₀ is 6.29, and 1/ε∞ − 1/ε₀, as a mean over directions, is 0.272. The longitudinal polar modes that screen most lie between 25 and 132 meV. One mean stands for them only roughly.", "Electrons, at Γ: the conductivity mass is 0.56, and α uses ⟨√m⟩² = 0.56. Summed over the polar modes, α is 3.85, and with a mean phonon of 42 meV the length √(ħ/2mω) is 12.7 Å. The polaron is bound by 170 meV, and its mass is 1.4.", "Holes, at Γ: the conductivity mass is 2.1, and α uses ⟨√m⟩² = 4.7. Summed over the polar modes, α is 11.09, and with a mean phonon of 42 meV the length √(ħ/2mω) is 4.4 Å. The polaron is bound by 666 meV, and its mass is 130. With the band's anisotropy, the coupling is taken to add to the polaron's mass as α = 8.99 would in a round band. By direction and band, the masses run from about 2.2 to 7.7 or more, so one mass stands for them only roughly. The polaron's binding and mass are unsure, since so strongly coupled a carrier may well trap itself and hop, which a large polaron's model doesn't describe. None of these numbers for the holes counts as a value, since in some directions their band turns back short of the energy at which its mass is fitted, which can make the conductivity mass several times too light, and since in r²SCAN another valley at a point near k = (0, 0, 0.47), or a flat stretch of the band, lies within 0.05 eV of their edge, and the model leaves that out."]}, "run_times": {"this_property": ["r²SCAN DFPT Γ-point phonons, permittivity and Born charges with their ground state (32 atoms, 16 k-points, further k-points of its own for the field's response): 51 s on 16 vCPUs (AMD EPYC).", "r²SCAN single point with band energies, 2 runs (32 atoms, 16 k-points): 9 s (bands at 11 k-points) and 19 s (bands at 56 k-points) on 16 vCPUs (AMD EPYC).", "r²SCAN single point with band energies, 2 runs (32 atoms, 16 k-points, bands at 8 k-points): 17 to 19 s each on 4 vCPUs (AMD EPYC).", "Together these used 23 vCPU-minutes."]}}